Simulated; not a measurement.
{"material": "amorphous Ge₄₃Se₃₈Te₁₉", "family": "selector and phase-change alloys", "design": {"base": "Ge", "second": "Se", "second_percent": 38, "third": "Te", "third_percent": 19, "fourth": null, "fourth_percent": 0}, "nominal_atomic_percent": {"Ge": 43.0, "Se": 38.0, "Te": 19.0}, "method": "One cell of this glass, which learned potentials quenched from the melt and DFT then relaxed. One cell's values scatter about the glass's. The melts were cooled under a load, which was chosen to bring six trial glasses near their measured densities. So fast a quench leaves more disorder than a real glass has, and the composition may really crystallise or unmix. VASP then calculated the cells in r²SCAN+rVV10 at one k-point, without spin. A cell counts as relaxed if no force is over 0.15 eV/Å. A learned potential proposes how the ions follow a strain or a field, and directions in which it slides are pinned. That can leave one cell's modulus a fifth too high. The moduli are Voigt's averages, an upper bound. Neighbours are counted within 0.4 Å of the sum of their covalent radii but not across four-membered rings, and their means are over the atoms. The mean bond length averages each kind of bond's median. The formation energy is from the elements' crystals and molecules, whose runs had their own cutoff and k-meshes, with no correction. The electrons' responses are plain r²SCAN's. The spectrum is of independent electrons on a finer mesh, with the empty bands raised by HSE06's shift. Tauc's line is fitted where α is 100,000 to 400,000 per cm. The index is at 1550 nm, from that spectrum alone. The index leaves out the defects' absorption, below the Tauc gap or under 0.25 eV in r²SCAN. A nearly gapless cell's index can be a fifth from the others'.", "check_against_measurements": {"summary": "Against measurements on chalcogenide films and glasses, this method's mean error, and its root-mean-square error in a change, were: density 3% low and 4% (32 cases, and 1 with no value); Young's modulus 14% low and 20% (32 cases); index 7% high and 11% (18 cases); dielectric constant κ 4% high and 24% (8 cases, and 2 with no value); Tauc gap 22% low and 29% (27 cases). Over amorphous materials of all sorts, they were 1% high and 2% for 50 bond lengths, and 1% high and 13% for 53 coordination numbers. Between like materials the Tauc gap did no better than predicting no change. There were too few cases to judge dielectric constant κ. No formation energy or thermal conductivity was compared.", "properties": {"density": {"bar": "met", "least_change_taken_as_resolved": "10%"}, "Young's modulus": {"bar": "missed, with an error in a change of 20%, against a bar of 13% and 44% for predicting no change", "least_change_taken_as_resolved": "22%"}, "refractive index": {"bar": "missed, with an error in a change of 11%, against a bar of 3.5% and 22% for predicting no change", "least_change_taken_as_resolved": "13%"}, "mean bond length": {"bar": "missed, with an error in a change of 2.7% among films, against a bar of 2% and 22% for predicting no change", "least_change_taken_as_resolved": "4%"}, "mean coordination number": {"bar": "missed, with an error in a change of 13% (15% among films), against a bar of 10% and 69% for predicting no change", "least_change_taken_as_resolved": "17%"}}, "failed": {"Tauc gap, between like materials": "an error in a change of 29%, against a bar of 9% and 24% for predicting no change"}}, "atoms_in_the_cell": {"Ge": 43, "Se": 38, "Te": 19}, "density_g_per_cm3": 4.895, "youngs_modulus_gpa": 26.508, "mean_coordination": 2.86, "mean_bond_length_angstrom": 2.511, "formation_energy_ev_per_atom": -0.098, "bulk_modulus_gpa": 19.952, "shear_modulus_gpa": 10.366, "failures": [], "structure_from_the_learned_potential": {"cubic_cell_side_angstrom": 14.258, "positions_angstrom": {"Ge": [[1.161, 1.866, 11.534], [8.42, 0.822, 0.323], [4.399, 10.892, 8.801], [2.666, 8.378, 2.342], [5.34, 9.475, 0.553], [11.595, 12.969, 1.088], [2.873, 1.598, 5.621], [7.996, 8.223, 5.757], [5.454, 12.046, 12.335], [8.988, 7.46, 9.682], [10.566, 7.867, 11.566], [1.342, 2.105, 14.049], [9.709, 14.073, 6.895], [13.878, 10.554, 2.33], [2.335, 12.206, 1.134], [13.859, 8.149, 13.031], [8.814, 3.264, 11.374], [11.572, 11.132, 8.306], [9.112, 5.57, 8.147], [9.029, 14.035, 3.101], [6.651, 1.158, 5.261], [2.137, 5.034, 12.084], [1.022, 1.34, 3.862], [7.45, 3.829, 1.182], [0.705, 10.941, 7.852], [2.728, 2.311, 9.622], [8.86, 10.593, 14.04], [1.71, 6.416, 3.502], [13.634, 13.912, 5.821], [11.469, 7.909, 6.512], [2.753, 8.562, 6.3], [12.0, 6.973, 2.106], [5.163, 1.968, 13.207], [3.44, 10.152, 4.002], [2.963, 14.055, 7.345], [9.384, 5.092, 4.381], [7.991, 5.451, 12.339], [6.895, 12.012, 5.867], [13.019, 4.626, 4.745], [3.106, 8.032, 10.029], [12.217, 1.278, 12.661], [3.246, 5.345, 7.517], [12.313, 4.972, 12.899]], "Se": [[3.486, 6.41, 5.133], [5.877, 13.522, 4.118], [8.566, 2.007, 4.201], [9.376, 12.437, 5.165], [7.603, 8.729, 0.522], [11.503, 0.219, 2.865], [1.25, 9.441, 0.769], [13.743, 6.243, 0.406], [13.763, 0.245, 11.168], [4.358, 9.973, 12.734], [11.298, 5.542, 7.256], [7.563, 5.582, 2.706], [13.708, 12.197, 0.415], [12.629, 6.851, 11.019], [7.421, 0.406, 7.419], [6.168, 4.856, 13.665], [4.254, 0.565, 9.201], [11.433, 4.625, 2.807], [2.558, 4.162, 14.254], [4.732, 11.285, 2.031], [10.12, 11.175, 1.732], [4.469, 7.383, 1.196], [4.041, 13.81, 12.98], [9.977, 7.742, 4.461], [2.454, 10.528, 10.112], [1.521, 11.8, 3.554], [13.335, 10.463, 9.69], [7.272, 12.37, 13.875], [13.225, 2.373, 0.296], [1.926, 7.381, 12.331], [4.958, 2.824, 5.515], [6.105, 1.853, 1.369], [3.867, 11.965, 6.736], [11.142, 2.714, 11.041], [0.703, 13.576, 8.096], [10.649, 13.849, 13.271], [9.524, 3.079, 0.371], [0.165, 4.055, 11.159]], "Te": [[6.468, 11.954, 9.94], [5.084, 8.636, 7.75], [1.269, 7.072, 8.24], [4.098, 4.396, 10.457], [1.473, 3.151, 7.324], [10.269, 13.148, 9.274], [2.615, 0.775, 1.741], [9.189, 9.435, 7.937], [7.112, 5.885, 6.489], [11.705, 1.441, 6.445], [7.486, 1.094, 11.93], [8.18, 3.299, 8.85], [0.857, 3.934, 3.052], [13.703, 7.374, 4.457], [6.643, 9.744, 4.208], [12.683, 11.352, 5.952], [6.74, 7.217, 10.865], [10.576, 10.419, 12.039], [9.914, 6.576, 13.761]]}}, "structure_relaxed_by_dft": {"cubic_cell_side_angstrom": 14.26, "positions_angstrom": {"Ge": [[1.22, 1.802, 11.608], [8.424, 0.896, 0.303], [4.426, 10.827, 8.764], [2.703, 8.351, 2.458], [5.316, 9.556, 0.547], [11.531, 12.939, 1.063], [2.864, 1.526, 5.611], [7.795, 8.253, 5.802], [5.432, 12.069, 12.312], [9.053, 7.507, 9.623], [10.627, 7.885, 11.526], [1.394, 2.054, 14.129], [9.722, 14.058, 6.832], [13.775, 10.476, 2.356], [2.202, 12.095, 1.124], [13.954, 8.212, 13.104], [8.912, 3.322, 11.419], [11.533, 11.118, 8.479], [9.098, 5.625, 8.06], [8.963, 13.992, 3.068], [6.636, 1.173, 5.223], [2.172, 5.004, 12.162], [0.953, 1.222, 3.903], [7.417, 3.892, 1.165], [0.652, 10.893, 7.916], [2.741, 2.273, 9.665], [8.829, 10.607, 13.936], [1.729, 6.334, 3.534], [13.601, 13.852, 5.727], [11.338, 8.115, 6.296], [2.803, 8.431, 6.298], [12.155, 7.172, 2.246], [5.184, 2.078, 13.172], [3.541, 10.201, 4.022], [2.936, 14.01, 7.341], [9.345, 5.167, 4.328], [8.022, 5.498, 12.31], [6.811, 11.984, 5.845], [12.95, 4.577, 4.806], [3.162, 7.947, 10.034], [12.294, 1.279, 12.715], [3.296, 5.17, 7.517], [12.325, 5.025, 13.003]], "Se": [[3.564, 6.292, 5.154], [5.786, 13.537, 4.128], [8.547, 2.016, 4.137], [9.305, 12.387, 5.145], [7.571, 8.744, 0.402], [11.475, 0.157, 2.872], [1.227, 9.379, 0.863], [13.803, 6.297, 0.446], [13.811, 0.185, 11.238], [4.253, 10.042, 12.754], [11.303, 5.789, 7.199], [7.525, 5.675, 2.635], [13.605, 12.101, 0.389], [12.693, 6.814, 11.082], [7.452, 0.44, 7.364], [6.158, 4.911, 13.609], [4.224, 0.499, 9.209], [11.462, 4.812, 2.793], [2.598, 4.126, 0.074], [4.644, 11.365, 2.024], [10.029, 11.154, 1.665], [4.48, 7.441, 1.186], [4.108, 13.906, 12.931], [9.775, 7.773, 4.355], [2.484, 10.444, 10.09], [1.432, 11.735, 3.534], [13.388, 10.616, 9.872], [7.247, 12.395, 13.85], [13.284, 2.331, 0.377], [2.018, 7.361, 12.345], [4.917, 2.82, 5.51], [6.086, 1.912, 1.344], [3.856, 11.926, 6.717], [11.205, 2.672, 11.063], [0.665, 13.548, 8.027], [10.639, 13.901, 13.263], [9.512, 3.173, 0.341], [0.202, 4.026, 11.258]], "Te": [[6.491, 11.9, 9.941], [5.169, 8.563, 7.716], [1.324, 6.933, 8.249], [4.115, 4.388, 10.476], [1.444, 3.031, 7.374], [10.353, 13.316, 9.243], [2.615, 0.646, 1.782], [9.29, 9.488, 7.882], [7.041, 5.763, 6.431], [11.709, 1.448, 6.295], [7.508, 1.176, 11.91], [8.382, 3.294, 8.861], [0.825, 3.856, 3.156], [13.795, 7.327, 4.609], [6.644, 9.808, 4.071], [12.589, 11.318, 6.055], [6.808, 7.319, 10.864], [10.637, 10.447, 12.017], [9.922, 6.666, 13.741]]}}, "run_times": ["melt and quench on a learned NEP in LAMMPS, and an anneal on PET-MAD-S 1.6, 6 runs (100 atoms): 1,042 to 1,518 s each on 4 vCPUs (AMD EPYC).", "r²SCAN+rVV10 relaxation in VASP, 6 runs (100 atoms): 640 to 1,735 s each on 16 vCPUs (AMD EPYC, Intel Xeon).", "r²SCAN response to a field in VASP, 4 runs (100 atoms): 2,322 to 2,820 s each on 16 vCPUs (AMD EPYC).", "r²SCAN+rVV10 force constants in VASP, 4 runs (100 atoms): 576 to 694 s each on 16 vCPUs (AMD EPYC, Intel Xeon).", "r²SCAN+rVV10 elastic constants in VASP, 6 runs (100 atoms): 667 to 1,395 s each on 16 vCPUs (AMD EPYC, Intel Xeon).", "HSE06 levels in VASP, 4 runs (100 atoms): 206 to 282 s each on 16 vCPUs (AMD EPYC).", "r²SCAN optical spectrum in VASP, 4 runs (100 atoms): 440 to 960 s each on 16 vCPUs (AMD EPYC)."]}